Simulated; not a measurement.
{"formula": "Mn2IrS4", "space_group": "P4_122", "property": "relaxed structure and formation energy", "method": {"name": "r²SCAN", "program": "dft", "known_error": "On compounds other than oxides and halides in our tests, it missed measured formation enthalpies by 0.06 eV per atom and volumes by 1.6% on average. Its competing phases and elements may have used any of our builds. Put on one zero, their energies agreed within 0.13 meV per atom in nine of ten, but about one magnetic run in fifty ended in another state."}, "notes": ["A learned potential took the relaxation's first steps, and DFT finished it. No distortion of lower symmetry was looked for, except any that an order of spins or orbitals brings, so the crystal may be unstable against one.", "The values with spin–orbit coupling rest on a further run, with no atom moved and the spins started along c. All the others leave it out.", "The hull is built from a list of measured and predicted phases of these elements, in the same method. Most of those were relaxed by a learned potential and then loosely by DFT, which in a few left the potential's cell as it was.", "In our tests the cohesive energies of 22 transition metals missed by 0.4 eV per atom on average, and a compound carries its elements' errors in proportion.", "A label such as Mn1 counts that element's sites, in the structure's order.", "Our list of phases has no other structure of this formula, so none was compared.", "Its gap is called direct or indirect in the zone of the magnetic cell, which is twice as large as the crystal's primitive cell and folds its bands.", "r²SCAN can choose the wrong magnetic order, or give one to a crystal that really has none."], "caution": "Some of these results are doubtful; see the notes after them.", "structure": {"cell": {"a": 7.18, "c": 9.991}, "sites": [["Mn", "4a", 0, 0.2452, 0], ["Mn", "4c", 0.2583, 0.2583, 0.375], ["Ir", "4b", 0.5, 0.2465, 0], ["S", "8d", 0.0168, 0.2587, 0.7582], ["S", "8d", 0.2589, 0.4725, 0.9867]], "relaxed_in": "r²SCAN", "before_relaxation": {"source": "a calculated one from the Alexandria database", "space_group": "P4_122", "cell": {"a": 7.178, "c": 10.172}, "sites": [["Mn", "4a", 0, 0.2498, 0], ["Mn", "4c", 0.2564, 0.2564, 0.375], ["Ir", "4b", 0.5, 0.2465, 0], ["S", "8d", 0.0178, 0.2563, 0.7574], ["S", "8d", 0.2586, 0.4751, 0.9845]]}}, "values": {"formation_energy_eV_per_atom": -0.809, "energy_above_hull_meV_per_atom": 55, "cohesive_energy_eV_per_atom": 4.44, "band_gap_eV": 0.28, "gap_is_direct": false, "least_direct_gap_eV": 0.35, "density_g_per_cm3": 5.55, "volume_Å3_per_atom": 18.39, "magnetic_order": "antiferromagnetic", "kind_of_order_is_decided_in_this_method": false, "net_moment_μB_per_formula_unit": 0.0, "formation_energy_with_spin_orbit_eV_per_atom": -0.809, "band_gap_with_spin_orbit_eV": 0.19, "dimensions_of_bonding": 3, "is_polar": false, "nearest_neighbours_Å": {"Ir–S": 2.37, "Mn–S": 2.38}, "neighbours": {"Mn1": "6 S (2 at 2.42 and 4 at 2.48 Å) [MnS₆ octahedron, angles 83 to 98°]", "Mn2": "4 S at 2.38 Å [MnS₄ tetrahedron]", "Ir": "6 S (2 at 2.37, 2 at 2.38 and 2 at 2.39 Å) [IrS₆ octahedron, angles 82 to 97°]", "S1": "3 Mn (1 at 2.38, 1 at 2.42 and 1 at 2.48 Å) and 1 Ir at 2.39 Å", "S2": "2 Ir at 2.37 and 2.38 Å and 2 Mn at 2.38 and 2.48 Å"}, "shortest_distances_of_other_pairs_Å": {"Mn–Mn": 3.53, "Mn–Ir": 3.57, "Ir–Ir": 3.59}, "lowest_mixture_of_other_formulas": [{"formula": "MnS", "space_group": "F-43m", "share_of_atoms": 0.571, "formation_energy_eV_per_atom": -1.12, "structure_is_from": "the Materials Project"}, {"formula": "IrS2", "space_group": "Pnma", "share_of_atoms": 0.429, "formation_energy_eV_per_atom": -0.52, "structure_is_from": "the Materials Project"}], "energy_above_that_mixture_meV_per_atom": 55}, "notes_on_the_results": {"notes": ["Through its 6 S, Mn1 shares edges with 2 Mn and 4 Ir, and corners with 6 Mn (Mn–S–Mn 120 to 122°). Through its 4 S, Mn2 shares corners with 6 Mn (Mn–S–Mn 120 to 122°) and 6 Ir. Through its 6 S, Ir shares edges with 4 Mn and 2 Ir, and corners with 6 Mn.", "The formation energy is relative to antiferromagnetic δ-Mn (lower in r²SCAN than its usual form), fcc Ir and orthorhombic S₈.", "The MnS in the mixture lies 45 meV per atom below its usual form, which is in space group Fm-3m (COD 9008675).", "The magnetic order is undecided, since the lowest states are too close to rank with confidence.", "In its magnetic order, a distortion shifts atoms by up to 0.09 Å, which is averaged out in the structure that is given. Before that averaging, Mn1 has 6 S at 2.40 to 2.56 Å; Mn2 has 4 S (2 at 2.36, 1 at 2.39 and 1 at 2.40 Å).", "Spin–orbit coupling changes the gap by at most a third, and on average narrows the direct gaps by under a third of the least one, so the bands are taken not to be inverted by it. Its band edges weren't searched for again with spin–orbit coupling, so its gap with that may be too wide.", "Calculated moments can open a gap as narrow as this crystal's in one that is really a metal, as r²SCAN's do in TaSe₂, though a real gap may also be wider."]}, "run_times": {"relaxation_and_ground_state": ["The learned potential PET-OMat, first guess at the structure, which DFT may not use (28 atoms): 10 s on 4 vCPUs (AMD EPYC).", "r²SCAN single point (28 atoms, 36 k-points, spin-polarised): 43 s on 4 vCPUs (AMD EPYC).", "r²SCAN single point, 38 runs (spin-polarised): from 20 s (28 atoms, 96 k-points, light settings) to 71 s (56 atoms, 96 k-points) on 16 vCPUs (AMD EPYC), summing to 28 min.", "r²SCAN relaxation, 4 runs (spin-polarised): from 48 s (28 atoms, 72 k-points, 6 steps) to 1.7 min (28 atoms, 72 k-points, 7 steps) on 16 vCPUs (AMD EPYC), summing to 4.7 min.", "r²SCAN single point with band energies, 4 runs (56 atoms, spin-polarised): from 56 s (3×3×3 k-mesh, bands at 14 k-points) to 3.2 min (96 k-points, bands at 38 k-points) on 16 vCPUs (AMD EPYC), summing to 8.9 min.", "r²SCAN+SOC single point with band energies (56 atoms, 3×3×3 k-mesh, bands at 14 k-points): 3.2 min on 16 vCPUs (AMD EPYC).", "Together these used 12 vCPU-hours."]}}